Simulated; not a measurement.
{"formula": "Tl3NpF7", "space_group": "Cm", "property": "refractive index and optical absorption", "method": {"name": "r²SCAN by independent particles, moved to HSE06's gap, without excitons, local fields, phonons or spin–orbit coupling", "program": "dft", "known_error": "We have no test on magnets, and in our tests on 54 other crystals with direct gaps over 1.2 eV, it missed the refractive index measured below the gap by 3% on average."}, "notes": ["Spin–orbit coupling, which is left out, splits a partly filled f shell, and may change the gap and this spectrum markedly.", "The onsets share the error of HSE06's gap. We have no test on such magnets, and in our tests on four magnetic dioxides of actinides HSE06 missed the measured gap by 0.3 eV on average.", "The remaining notes are on the crystal's structure and ground state.", "A partly filled 5f shell has several states in r²SCAN, and a calculation can end in one that is up to 0.1 eV per atom above the lowest, with another gap and another ranking of the magnetic orders.", "The ground state's moments on neptunium are the spins alone, without the orbital moments that spin–orbit coupling brings. The real moments on neptunium, and their order, may be quite different, or they may vanish.", "r²SCAN puts the filled 5f levels of neptunium too high and the empty ones too low, so the real gap may be much wider than r²SCAN's, as it was by 1.5 to 2 eV in our tests of three dioxides.", "With spin–orbit coupling a gap in r²SCAN is usually too narrow, so it needn't be nearer the real one than the gap without.", "r²SCAN can choose the wrong magnetic order, or give one to a crystal that really has none."], "caution": "Some of these results are doubtful; see the notes after them.", "values": {"refractive_index_at_long_wavelengths": 1.69, "electronic_permittivity": 2.87, "refractive_index_at_589_nm": 1.72, "refractive_index_at_589_nm_by_polarisation": {"nearly perpendicular to the bc plane": 1.69, "along b": 1.72, "at 3° from c": 1.74}, "birefringence_at_long_wavelengths": 0.042, "birefringence_at_589_nm": 0.046, "abbe_number": 43, "onset_of_direct_absorption_at_1_per_μm_eV": 4.09, "onset_above_band_gap_eV": 0.01, "onset_of_direct_absorption_at_10_per_μm_eV": 6.7, "direct_absorption_at_589_nm_per_μm": 0, "efficiency_of_an_ideal_solar_cell_0.5_μm_thick_by_direct_absorption_percent": 0.0}, "structure": {"cell": {"a": 8.567, "b": 8.421, "c": 7.054, "beta": 118.47}, "sites": [["Tl", "2a", 0, 0, 0], ["Tl", "4b", -0.0047, 0.2455, 0.5238], ["Np", "2a", 0.5435, 0, 0.0602], ["F", "2a", 0.398, 0, 0.2494], ["F", "2a", 0.635, 0, 0.8135], ["F", "2a", 0.8552, 0, 0.2358], ["F", "4b", 0.1388, 0.2759, 0.2573], ["F", "4b", 0.359, 0.1754, 0.841]], "relaxed_in": "r²SCAN", "starting_structure": "a calculated one from the Alexandria database"}, "ground_state": {"method": "r²SCAN", "program": "dft", "energy_above_hull_meV_per_atom": 2, "magnetic_order": "antiferromagnetic"}, "notes_on_the_results": {"notes": ["Every transition is moved up by 2.14 eV, which makes the least direct gap 4.08 eV, as in HSE06. That is also its band gap.", "The transition across r²SCAN's least direct gap is forbidden or nearly so: its Kane energy 2|p|²/m is under 0.01 eV. No transition at that point up to 3.0 eV higher has a mean Kane energy of 1 eV.", "Some polarisation reaches 1 per μm at 4.08 eV, and each has done so by 4.57 eV. But they don't all reach it at once until 5.60 eV.", "Up to 11 eV, the mean ε₂, smoothed by 0.1 eV, has peaks of 0.53 at 5.8 eV, 3.7 at 7.4 eV, 4.1 at 8.6 eV and 3.4 at 10.2 eV.", "The shift exceeds the gap that it corrects, so the strength of the absorption near the edge is uncertain. Where that absorption is strong, the index is uncertain too, even at long wavelengths. In a magnet one shift for all transitions is crude, and those within an ion's own shell, which colour many such crystals, are missing. With Tl and Np, spin–orbit coupling could lower the edge by anything from almost nothing to about 1.2 eV, and no value from this spectrum is corrected for that. If p, d or f levels of Tl and Np form a band edge, spin–orbit coupling mixes them, which can brighten a weak or forbidden transition, though not one that parity forbids, and can shrink the spread between polarisations. r²SCAN misplaces the f levels of Np, so the transitions from or to them are unreliable."]}, "run_times": {"this_property": ["HSE06 single point with band energies, 2 runs (22 atoms, 18 k-points, bands at 9 k-points, spin-polarised): 12 to 25 min each on 16 vCPUs.", "PBEsol+U single point, 2 runs (22 atoms, 8 k-points, spin-polarised): 41 s to 2.4 min each on 4 vCPUs (Intel Xeon).", "PBEsol+U single point (22 atoms, 8 k-points, spin-polarised): 40 s on 16 vCPUs (AMD EPYC).", "PBEsol+U search for the lowest filling of the orbitals (22 atoms, 8 k-points, spin-polarised, light settings): 10 min on 4 vCPUs (Intel Xeon).", "r²SCAN single point with independent-particle optics (22 atoms, 128 k-points, 110 empty bands, k·p interpolation between the k-points, spin-polarised): 33 min on 32 vCPUs (Intel Xeon).", "r²SCAN single point with independent-particle optics (22 atoms, 128 k-points, 1 k-point for the optics, 60 empty bands, spin-polarised): 7.4 min on 16 vCPUs (AMD EPYC).", "Together these used 30 vCPU-hours."]}}